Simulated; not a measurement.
{"formula": "Ag3V4O12", "space_group": "P1", "property": "orbital make-up of the electronic states", "method": {"name": "r²SCAN, with Löwdin's projections of the states", "program": "our DFT code", "known_error": "In our tests on 61 crystals, our DFT code and VASP agreed within 0.05 eV on a centre and 1 point on a share nine times in ten, but another choice of orbitals often changes a share by 10 to 60% of itself, and typically moves a centre by 0.1 eV, or by 0.3 for an early metal's d and 0.7 for a metal's p."}, "notes": ["Our DFT code projects the states on free atoms' orbitals, made orthogonal by Löwdin's method, and our own script averages over energy, so counts and shares are approximate.", "A shell's centre is the mean energy of the middle 80% of its filled states, over all its element's atoms, and its marks are the means around their 10% and 90% points. Its count includes its share of the bonds, so a formally empty shell has one too.", "What a shell has below the lowest energy that is counted, as in the 2s bands of N, O and F, is left out, so its count can be short.", "Energies are from the valence-band top, and states are counted down to −12 eV. A shell may have gaps between its marks, so its centre is a mean and needn't be a level. Weight in a distant band can pull a mark far out, and the centre too.", "The shares of the highest filled and the lowest empty state are means over any states that are degenerate with them. Those within 0.3 eV can differ, since a flatter band nearby can outweigh that state.", "The rest of the states lies in shells that aren't named, such as most elements' outer s, or in no orbital, as between the atoms. Most metals' empty p shells aren't projected on, so their neighbours' counts and shares take in part of that weight.", "The remaining notes are on the crystal's structure and ground state.", "r²SCAN can choose the wrong magnetic order, or give one to a crystal that really has none."], "caution": "The crystal's structure or ground state is in some doubt; see the notes after the results.", "structure": {"cell": {"a": 7.08, "b": 8.68, "c": 8.803, "alpha": 75.32, "beta": 81.4, "gamma": 68.64}, "sites": [["Ag", "1a", 0, 0, 0], ["Ag", "1a", -0.0078, 0.1626, 0.577], ["Ag", "1a", 0.3493, 0.2534, 0.1805], ["Ag", "1a", 0.4299, 0.6233, 0.0862], ["Ag", "1a", 0.5087, 0.9981, 0.9796], ["Ag", "1a", 0.923, 0.6231, 0.0894], ["V", "1a", 0.109, 0.5496, 0.4524], ["V", "1a", 0.126, 0.3588, 0.8313], ["V", "1a", 0.2312, 0.8904, 0.3429], ["V", "1a", 0.2482, 0.6936, 0.7204], ["V", "1a", 0.6096, 0.5536, 0.448], ["V", "1a", 0.6242, 0.3591, 0.829], ["V", "1a", 0.7264, 0.8952, 0.3476], ["V", "1a", 0.7481, 0.6953, 0.719], ["O", "1a", 0.0328, 0.6251, 0.6992], ["O", "1a", 0.0863, 0.3896, 0.019], ["O", "1a", 0.157, 0.0966, 0.3213], ["O", "1a", 0.1801, 0.8869, 0.6063], ["O", "1a", 0.2015, 0.7246, 0.9041], ["O", "1a", 0.1545, 0.5222, 0.2663], ["O", "1a", 0.1658, 0.3569, 0.5638], ["O", "1a", 0.2073, 0.1484, 0.8602], ["O", "1a", 0.2801, 0.867, 0.1475], ["O", "1a", 0.3248, 0.6182, 0.473], ["O", "1a", 0.3602, 0.4138, 0.7783], ["O", "1a", 0.501, 0.8234, 0.3858], ["O", "1a", 0.5306, 0.6264, 0.7022], ["O", "1a", 0.5628, 0.3861, 0.017], ["O", "1a", 0.6224, 0.099, 0.3152], ["O", "1a", 0.6867, 0.8821, 0.5992], ["O", "1a", 0.7018, 0.7327, 0.9021], ["O", "1a", 0.6548, 0.524, 0.2658], ["O", "1a", 0.6846, 0.3611, 0.566], ["O", "1a", 0.7265, 0.1485, 0.8553], ["O", "1a", 0.7798, 0.8649, 0.151], ["O", "1a", 0.8281, 0.6184, 0.4718], ["O", "1a", 0.8564, 0.4209, 0.79], ["O", "1a", 0.9979, 0.8361, 0.3825]], "relaxed_in": "r²SCAN", "starting_structure": "a calculated one from the Materials Project"}, "values": {"filled_shells": {"Ag 4d": {"electrons_per_atom": 9.6, "centre_eV": -2.32, "lower_mark_eV": -4.7, "upper_mark_eV": -0.8}, "V 3d": {"electrons_per_atom": 2.9, "centre_eV": -4.23, "lower_mark_eV": -5.9, "upper_mark_eV": -1.5}, "O 2p": {"electrons_per_atom": 4.8, "centre_eV": -3.54, "lower_mark_eV": -5.6, "upper_mark_eV": -1.3}}, "shares_within_0.3_eV_of_the_valence_band_top_percent": {"Ag 4d": 47, "O 2p": 40, "V 3d": 10, "the rest": 3}, "shares_within_0.3_eV_of_the_conduction_band_bottom_percent": {"Ag 4d": 42, "O 2p": 42, "V 3d": 12, "the rest": 4}, "shares_of_the_highest_filled_state_percent": {"O 2p": 45, "Ag 4d": 44, "V 3d": 8, "the rest": 2}, "shares_of_the_lowest_empty_state_percent": {"Ag 4d": 44, "O 2p": 37, "V 3d": 14, "the rest": 5}}, "ground_state": {"method": "r²SCAN", "program": "our DFT code", "energy_above_hull_meV_per_atom": 31, "magnetic_order": "ferrimagnetic"}, "notes_on_the_results": {"notes": ["The remaining notes are on the crystal's structure and ground state.", "Its opposed Ag moments are equal, as in an antiferromagnet, and it counts as ferrimagnetic only because no symmetry relates their sites.", "Without a U, the gap in r²SCAN of a compound with moments on an open d shell can be several times too narrow."]}, "run_times": {"this_property": ["Our DFT code, r²SCAN single point with density of states (38 atoms, 80 k-points, 441-point k-mesh for the density of states, spin-polarised): 7.7 min on 16 vCPUs (AMD EPYC)."]}}